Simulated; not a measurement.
{"formula": "BiIBr4", "space_group": "C2/c", "property": "orbital make-up of the electronic states", "method": {"name": "r²SCAN+rVV10, with Löwdin's projections of the states", "program": "our DFT code", "known_error": "In our tests on 61 crystals, our DFT code and VASP agreed within 0.05 eV on a centre and 1 point on a share nine times in ten, but another choice of orbitals often changes a share by 10 to 60% of itself, and typically moves a centre by 0.1 eV, or by 0.3 for an early metal's d and 0.7 for a metal's p."}, "notes": ["Our DFT code projects the states on free atoms' orbitals, made orthogonal by Löwdin's method, and our own script averages over energy, so counts and shares are approximate.", "A shell's centre is the mean energy of the middle 80% of its filled states, over all its element's atoms, and its marks are the means around their 10% and 90% points. Its count includes its share of the bonds, so a formally empty shell has one too.", "Energies are from the valence-band top, and states are counted down to −17 eV. A shell may have gaps between its marks, so its centre is a mean and needn't be a level. Weight in a distant band can pull a mark far out, and the centre too.", "The shares of the highest filled and the lowest empty state are means over any states that are degenerate with them. Those within 0.3 eV can differ, since a flatter band nearby can outweigh that state.", "The rest of the states lies in shells that aren't named, such as most elements' outer s, or in no orbital, as between the atoms.", "These states are calculated without spin–orbit coupling, which would split Bi 6p, Br 4p and I 5p.", "The remaining notes are on the crystal's structure and ground state.", "The gap of a halide in r²SCAN+rVV10 is typically 25 to 35% too narrow, by our tests.", "With spin–orbit coupling a gap in r²SCAN+rVV10 is usually too narrow, so it needn't be nearer the real one than the gap without."], "caution": "The crystal's structure or ground state is in some doubt; see the notes after the results.", "values": {"filled_shells": {"Bi 6s": {"electrons_per_atom": 2.0, "centre_eV": -9.98, "lower_mark_eV": -13.0, "upper_mark_eV": -3.8}, "Bi 6p": {"electrons_per_atom": 2.0, "centre_eV": null, "lower_mark_eV": null, "upper_mark_eV": -2.6}, "I 5p": {"electrons_per_atom": 4.9, "centre_eV": -1.67, "lower_mark_eV": -4.5, "upper_mark_eV": -0.3}, "Br 4p": {"electrons_per_atom": 5.3, "centre_eV": -2.1, "lower_mark_eV": -4.1, "upper_mark_eV": -0.8}}, "shares_within_0.3_eV_of_the_valence_band_top_percent": {"I 5p": 53, "Br 4p": 44, "Bi 6s": 2, "the rest": 1}, "shares_within_0.3_eV_of_the_conduction_band_bottom_percent": {"I 5p": 44, "Br 4p": 40, "Bi 6p": 11, "the rest": 5}, "shares_of_the_highest_filled_state_percent": {"I 5p": 53, "Br 4p": 44, "Bi 6s": 3, "the rest": 1}, "shares_of_the_lowest_empty_state_percent": {"I 5p": 39, "Br 4p": 36, "Bi 6p": 19, "the rest": 6}}, "structure": {"cell": {"a": 6.532, "b": 20.442, "c": 6.994, "beta": 92.8}, "sites": [["Bi", "4e", 0, 0.0588, 0.25], ["I", "4e", 0, 0.6652, 0.25], ["Br", "8f", 0.162, 0.1623, 0.0061], ["Br", "8f", 0.2576, 0.036, 0.5937]], "relaxed_in": "r²SCAN+rVV10", "starting_structure": "a calculated one from the Alexandria database"}, "ground_state": {"method": "r²SCAN+rVV10", "program": "our DFT code", "energy_above_hull_meV_per_atom": 50, "magnetic_order": "none"}, "notes_on_the_results": {"notes": ["Part of Bi 6p lies far down, among the s bands, which pull its lower mark down to −13.0 eV, and can pull its centre too, which comes out at −4.44 eV, so neither is given as a value.", "The remaining notes are on the crystal's structure and ground state.", "The crystal's relaxation moved far from the starting structure."]}, "run_times": {"this_property": ["Our DFT code, r²SCAN+rVV10 single point with density of states (12 atoms, 4×4×4 k-mesh, 648-point k-mesh for the density of states): 64 s on 16 vCPUs (Intel Xeon)."]}}